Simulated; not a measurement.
{"formula": "Na4(O2)F6", "space_group": "P-1", "property": "refractive index and optical absorption", "method": {"name": "r²SCAN by independent particles, moved to HSE06's gap, without excitons, local fields, phonons or spin–orbit coupling", "program": "dft", "known_error": "In our tests on 54 crystals with direct gaps over 1.2 eV, it missed the refractive index measured below the gap by 3% on average, while Abbe numbers were about a quarter too high, and absorption near the edge was often only half the measured."}, "notes": ["The onsets share the error of HSE06's gap. In our tests on 150 semiconductors to which it gave 1 to 4 eV, HSE06 missed the measured gap by 0.3 eV on average, and was up to about 1 eV too narrow in ionic ones.", "Coordinates of k are in the reciprocal axes of the conventional cell."], "caution": "Some of these results are doubtful; see the notes after them.", "structure": {"cell": {"a": 4.509, "b": 5.692, "c": 7.313, "alpha": 112.78, "beta": 90.33, "gamma": 111.46}, "sites": [["Na", "2i", 0.0385, 0.0625, 0.2374], ["Na", "2i", 0.3188, 0.6225, 0.9119], ["O", "2i", 0.4701, 0.9055, 0.4262], ["F", "2i", 0.1558, 0.3266, 0.0624], ["F", "2i", 0.1915, 0.2612, 0.6052], ["F", "2i", 0.474, 0.9678, 0.7965]], "relaxed_in": "r²SCAN", "starting_structure": "a calculated one from the Alexandria database"}, "values": {"refractive_index_at_long_wavelengths": 2.06, "electronic_permittivity": 4.25, "refractive_index_at_589_nm": 2.62, "refractive_index_at_589_nm_by_polarisation": {"at 55° from b": 1.26, "at 15° from c": 2.99, "at 28° from a": 3.18}, "birefringence_at_long_wavelengths": 0.893, "birefringence_at_589_nm": 1.921, "abbe_number": null, "onset_of_direct_absorption_at_1_per_μm_eV": 1.51, "onset_above_band_gap_eV": 0.08, "onset_of_direct_absorption_at_10_per_μm_eV": 1.71, "direct_absorption_at_589_nm_per_μm": 7.1, "efficiency_of_an_ideal_solar_cell_0.5_μm_thick_by_direct_absorption_percent": 29.8}, "ground_state": {"method": "r²SCAN", "program": "dft", "energy_above_hull_meV_per_atom": 76, "magnetic_order": "none"}, "notes_on_the_results": {"notes": ["Every transition is moved up by 0.92 eV, which makes the least direct gap 1.51 eV, as in HSE06. The band gap in HSE06 is 1.43 eV, and without phonons nothing is absorbed between the two.", "The transition across r²SCAN's least direct gap, at a point near k = (0.51, −0.28, 0.05), is weak: its Kane energy 2|p|²/m is 0.02 eV, as a mean over polarisations. No transition at that point up to 3.0 eV higher has a mean Kane energy of 1 eV.", "Some polarisation reaches 1 per μm at 1.51 eV, and at 1.65 eV all of them do, a spread of 0.14 eV. The first polarisation lies at 39° from b and the last nearly perpendicular to the bc plane, 81° apart.", "Up to 9 eV, the mean ε₂, smoothed by 0.1 eV, has peaks of 2.7 at 1.8 eV, 11 at 2.5 eV and 8.3 at 3.1 eV.", "Light of 589 nm lies above the direct gap, so the index there is the real part of a complex one, which we haven't tested and which can change fast with the wavelength. The mean index doesn't rise from 656 nm to 486, where it is 2.32 and 2.05, so it has no Abbe number.", "Sunlight (AM1.5G) offers 31.6 mA/cm² above the band gap of 1.43 eV, of which a film 500 nm thick on a mirror, with no reflection at its front, absorbs 28.6 by direct transitions. With only the radiative loss of a perfect absorber with that gap, a film's efficiency would be 29.8%. That is as uncertain as the absorption near the edge.", "The shift exceeds the gap that it corrects, so the strength of the absorption near the edge is uncertain. Local fields, which are strong in a molecule or a molecular ion, would lower the index most along its bonds, and can halve the birefringence.", "The remaining notes are on the crystal's structure and ground state.", "At its size, the gap in r²SCAN is typically 20 to 40% too narrow, by our tests, and can be under half the real one."]}, "run_times": {"this_property": ["HSE06 single point with band energies (12 atoms, 120 k-points, bands at 6 k-points): 35 s on 16 vCPUs (Intel Xeon).", "r²SCAN single point with independent-particle optics (12 atoms, 216 k-points, 81 bands, k·p interpolation between the k-points): 32 s on 16 vCPUs (Intel Xeon).", "r²SCAN single point with independent-particle optics (12 atoms, 216 k-points, 1 k-point for the optics, 16 empty bands): 8 s on 16 vCPUs (Intel Xeon).", "Together these used 20 vCPU-minutes."]}}